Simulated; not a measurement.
{"formula": "Ba(N3)2", "space_group": "P2_1/m", "property": "relaxed structure and ground state", "method": {"name": "BLYP", "program": "dft", "in_general": "The crystal is relaxed with density functional theory in a plane-wave PAW code, using BLYP, a GGA functional, with spin. DFT starts from a learned potential's guess (PET-MAD or PET-OMat) where that lies near the starting structure, and from the starting structure too where the guess goes far. A few collinear magnetic orders are tried wherever a moment survives, and the relaxation keeps the starting symmetry unless such an order lowers it. All this is at 0 K, for perfectly ordered crystals, without zero-point energy, spin–orbit coupling, a Hubbard U or long-range dispersion forces."}, "structure": {"cell": {"a": 5.59, "b": 4.475, "c": 9.971, "beta": 98.94}, "sites": [["Ba", "2e", 0.1751, 0.25, 0.2205], ["N", "2e", 0.1402, 0.25, 0.9022], ["N", "2e", 0.3472, 0.25, 0.8875], ["N", "2e", 0.5528, 0.25, 0.875], ["N", "2e", 0.7148, 0.25, 0.3429], ["N", "2e", 0.7456, 0.25, 0.463], ["N", "2e", 0.7758, 0.25, 0.5834]], "relaxed_in": "BLYP", "starting_structure": "a measured one from the Crystallography Open Database", "before_relaxation": {"space_group": "P2_1/m", "cell": {"a": 5.448, "b": 4.399, "c": 9.613, "beta": 99.64}, "sites": [["Ba", "2e", 0.1712, 0.25, 0.2179], ["N", "2e", 0.1389, 0.25, 0.9044], ["N", "2e", 0.3509, 0.25, 0.8921], ["N", "2e", 0.562, 0.25, 0.8822], ["N", "2e", 0.7114, 0.25, 0.3358], ["N", "2e", 0.7412, 0.25, 0.4589], ["N", "2e", 0.7743, 0.25, 0.5831]]}}, "values": {"volume_Å3_per_atom": 17.6, "density_g_per_cm3": 2.98, "formation_energy_eV_per_atom": -0.078, "band_gap_eV": 3.82, "least_direct_gap_eV": 3.82, "magnetic_order": "none"}, "measured": ["Measured at an unlisted temperature: a = 5.448 Å, b = 4.399 Å, c = 9.613 Å and β = 99.64° (Reckeweg and Simon, Zeitschrift für Naturforschung B 58, 1097, 2003; COD 7222769). The relaxed volume is 8.5% larger. In the measured cell, the relaxed fractional coordinates put every atom within 0.08 Å of its measured place."], "notes_on_the_results": {"notes": ["Relaxed Ba(N₃)₂: space group P2_1/m, 14 atoms in the primitive cell, 17.60 Å³ per atom, 2.98 g/cm³", "Neighbours: Ba has 9 N at 2.95 to 3.15 Å [5 more N at 3.60 to 3.70 Å]. N1 has 1 N at 1.19 Å and 3 Ba (2 at 2.99 and 1 at 3.15 Å). N2 and N5 have 2 N at 1.18 to 1.19 Å (179 to 180° apart). N3, N4 and N6 have 1 N at 1.18 to 1.19 Å and 2 Ba at 2.95 to 3.07 Å.", "Formation energy: −0.078 eV per atom, from bcc Ba (space group Im-3m) and N₂ molecules.", "Magnetism: no moments survive from a start with parallel spins.", "Band gap (BLYP): 3.82 eV, direct, at Γ."]}, "run_times": {"this_calculation": ["BLYP single point, 2 runs (14 atoms): 12 s (168 k-points) and 16 s (48 k-points, spin-polarised) on 4 vCPUs (Intel Xeon).", "BLYP relaxation (14 atoms, 48 k-points, 11 steps): 54 s on 4 vCPUs (Intel Xeon).", "BLYP single point with band energies, 2 runs (14 atoms, 50 k-points): 6 s (bands at 5 k-points) and 10 s (bands at 91 k-points) on 4 vCPUs.", "Together these used 6.5 vCPU-minutes."]}}